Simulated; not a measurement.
{"formula": "Rb5PdAuO2", "space_group": "P4/mmm", "property": "plasma frequency and Fermi velocity", "method": {"name": "r²SCAN+rVV10", "program": "The DFT code and BoltzTraP2 26.3.1", "known_error": "In our tests on 28 metals, its plasma frequencies missed the measured ones by 13% in the median and were mostly too high, most of all in the magnets Fe and FeSn, at 1.7 and 2.6 times the measured."}, "notes": ["BoltzTraP2 interpolated the bands from 192 irreducible k-points. The sums over the Fermi surface are at 300 K, without spin–orbit coupling. The plasma frequency is Drude's, unscreened. All electrons are taken to have one mean free path λ, which isn't calculated. Correlations that make electrons heavier are left out."], "values": {"plasma_frequency_eV": 0.71, "rms_fermi_velocity_1e5_m_per_s": 1.25, "resistivity_times_mean_free_path_1e-16_ohm_m2": 155, "lowest_plasma_frequency_eV": 0.36, "highest_plasma_frequency_eV": 0.83, "resistivity_times_mean_free_path_along_best_axis_1e-16_ohm_m2": 125, "resistivity_times_mean_free_path_along_worst_axis_1e-16_ohm_m2": 300}, "structure": {"cell": {"a": 5.512, "c": 9.385}, "sites": [["Rb", "1a", 0, 0, 0], ["Rb", "4i", 0, 0.5, 0.2861], ["Pd", "1b", 0, 0, 0.5], ["Au", "1c", 0.5, 0.5, 0], ["O", "2g", 0, 0, 0.2821]], "relaxed_in": "r²SCAN+rVV10", "starting_structure": "a calculated one from the Alexandria database"}, "ground_state": {"method": "r²SCAN+rVV10", "program": "dft", "energy_above_hull_meV_per_atom": 57, "magnetic_order": "none"}, "notes_on_the_results": {"notes": ["The plasma frequency is 0.83 eV in the ab plane and 0.36 along c, with a root mean square of 0.71. On their own k-mesh, these sums have 0.39 states per eV and atom at the Fermi level.", "The resistivity times λ is 125 × 10⁻¹⁶ Ω m² in the ab plane and 300 along c, with a harmonic mean of 155.", "The remaining notes are on the crystal's structure and ground state.", "Spin–orbit coupling takes the ground state's density of states at the Fermi level from 0.43 to 0.25 per eV per atom."]}, "run_times": {"this_property": ["r²SCAN+rVV10 single point with band energies (9 atoms, 150 k-points, bands at 40 k-points): 24 s on 4 vCPUs (Intel Xeon).", "r²SCAN+rVV10 single point with band energies, 4 runs (9 atoms, 150 k-points): from 12 s (bands at 84 k-points) to 23 s (bands at 192 k-points) on 16 vCPUs (Intel Xeon), summing to 73 s.", "BoltzTraP2, band interpolation and Boltzmann transport, 3 runs (9 atoms, 4 bands): from 2 s (40 irreducible k-points) to 2 s (192 irreducible k-points) on 4 vCPUs (AMD EPYC), summing to 6 s.", "Together these used 21 vCPU-minutes."]}}